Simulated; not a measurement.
{"formula": "Cs2Ni3Se4", "space_group": "Fmmm", "property": "Seebeck coefficient against doping and temperature", "of": {"carriers": "holes"}, "method": {"name": "Boltzmann equation at a constant relaxation time, on r²SCAN's bands with spin–orbit coupling and without rVV10", "program": "The DFT code and BoltzTraP2 26.3.1", "known_error": "In our tests on 18 doped crystals with gaps under 1 eV in r²SCAN, it missed 76 measured coefficients by 24 μV/K in the median, and nine in ten by under 100."}, "notes": ["BoltzTraP2 interpolated the bands from 321 k-points that symmetry leaves distinct, and misses further points near the edges by about 1 meV.", "Each mass is that of one parabolic band with as many holes and the same conductivity or Seebeck coefficient. Those are of the holes alone, and count the undoped crystal's own among them.", "While one sign of carrier conducts, the coefficient depends on how the relaxation time changes with energy, and not on its length. The second set of values has scattering in proportion to the density of states, which in doped crystals missed measurements by more, nearly always falling short, and sometimes had the wrong sign.", "The highest power factor is sought among the dopings of 10¹⁷ to 10²¹ per cm³ that give the coefficient the carriers' own sign, and leave the Fermi level within 0.5 eV of the gap.", "Doping only moves the Fermi level in the static crystal's bands, which is crude at 10²¹ per cm³. Phonon drag and polarons are left out, and whether the crystal can be so doped or so heated isn't calculated."], "caution": "Some of these results are doubtful; see the notes after them.", "structure": {"cell": {"a": 6.156, "b": 10.51, "c": 14.463}, "sites": [["Cs", "8i", 0, 0, 0.34], ["Ni", "4a", 0, 0, 0], ["Ni", "8e", 0.25, 0.25, 0], ["Se", "16m", 0, 0.1676, 0.1046]], "relaxed_in": "r²SCAN+rVV10", "starting_structure": "a calculated one from the Materials Project"}, "values": {"net_doping_per_cm3": [1e+18, 1e+19, 1e+20, 1e+21], "seebeck_coefficient_microvolt_per_K": {"300 K": [654, 455, 258, 71], "600 K": [646, 509, 312, 113], "900 K": [-150, 239, 341, 147]}, "seebeck_coefficient_with_scattering_by_density_of_states_microvolt_per_K": {"300 K": [627, 429, 234, 48], "600 K": [631, 485, 287, 86], "900 K": [-73, 274, 318, 121]}, "seebeck_coefficient_by_axis_microvolt_per_K": {"a": {"300 K": [654, 456, 258, 71], "600 K": [646, 509, 311, 112], "900 K": [-134, 250, 341, 147]}, "b": {"300 K": [654, 455, 258, 71], "600 K": [667, 510, 312, 113], "900 K": [-38, 314, 342, 146]}, "c": {"300 K": [599, 401, 207, 71], "600 K": [-407, 492, 330, 177], "900 K": [-617, -607, 221, 228]}}, "conductivity_over_relaxation_time_1e18_per_ohm_m_s": {"300 K": [0.017, 0.17, 1.7, 14], "600 K": [0.013, 0.12, 1.2, 9.8], "900 K": [0.11, 0.13, 0.8, 6.5]}, "conductivity_over_relaxation_time_by_axis_1e18_per_ohm_m_s": {"a": {"300 K": [0.025, 0.25, 2.5, 20], "600 K": [0.02, 0.19, 1.8, 15], "900 K": [0.16, 0.19, 1.2, 9.6]}, "b": {"300 K": [0.026, 0.26, 2.5, 21], "600 K": [0.02, 0.19, 1.8, 15], "900 K": [0.13, 0.18, 1.2, 9.8]}, "c": {"300 K": [0.00025, 0.0025, 0.022, 0.11], "600 K": [0.00041, 0.0015, 0.014, 0.11], "900 K": [0.037, 0.018, 0.013, 0.1]}}, "undoped_seebeck_coefficient_microvolt_per_K": {"600 K": -187, "900 K": -201}, "undoped_seebeck_coefficient_with_scattering_by_density_of_states_microvolt_per_K": {"600 K": -111, "900 K": -124}, "undoped_seebeck_coefficient_by_axis_microvolt_per_K": {"a": {"600 K": -177, "900 K": -185}, "b": {"600 K": 1, "900 K": -93}, "c": {"600 K": -877, "900 K": -612}}, "undoped_conductivity_over_relaxation_time_1e18_per_ohm_m_s": {"600 K": 0.0049, "900 K": 0.11}, "undoped_conductivity_over_relaxation_time_by_axis_1e18_per_ohm_m_s": {"a": {"600 K": 0.0073, "900 K": 0.16}, "b": {"600 K": 0.0058, "900 K": 0.13}, "c": {"600 K": 0.0017, "900 K": 0.041}}, "undoped_carriers_of_each_sign_per_cm3": {"600 K": 1.6e+17, "900 K": 4.8e+18}, "fermi_level_below_the_valence_band_top_eV": {"300 K": [-0.14, -0.08, -0.02, 0.08], "600 K": [-0.33, -0.21, -0.09, 0.05], "900 K": [-0.42, -0.36, -0.19, 0.0]}, "conductivity_mass_in_electron_masses": {"300 K": [1.6, 1.7, 1.7, 2.0], "600 K": [2.3, 2.3, 2.3, 2.9], "900 K": [3.5, 3.5, 3.5, 4.3]}, "seebeck_mass_in_electron_masses": {"300 K": [3.5, 3.5, 3.4, 2.4], "600 K": [2.6, 2.6, 2.6, 2.1], "900 K": [2.3, 2.3, 2.3, 2.0]}, "highest_power_factor_over_relaxation_time_1e10_W_per_m_K2_s": {"300 K": 13, "600 K": 17, "900 K": 16}, "doping_at_that_power_factor_per_cm3": {"300 K": 3e+20, "600 K": 4e+20, "900 K": 6e+20}, "seebeck_coefficient_at_that_power_factor_microvolt_per_K": {"300 K": 176, "600 K": 192, "900 K": 197}, "gap_of_these_bands_eV": 0.85}, "ground_state": {"method": "r²SCAN+rVV10", "program": "dft", "energy_above_hull_meV_per_atom": 0, "magnetic_order": "none"}, "notes_on_the_results": {"notes": ["The undoped crystal's own electrons and holes change the coefficient by 10 μV/K or more up to 10¹⁸ per cm³ at 600 K and up to 10¹⁹ at 900 K, and the second set's often at heavier doping and lower temperature too. Those values, of which some even have their sign reversed, hang on the gap, and on giving electrons and holes the same relaxation time. r²SCAN usually makes a gap too narrow. HSE06 gives these bands a gap of 1.93 eV.", "The bands have a gap of 0.85 eV, against a gap of 0.85 eV without spin–orbit coupling.", "Within 0.3 eV of their top, the valence bands have maxima at a point near k = (0.67, 0, 0) (2 valleys), at the zone-boundary point k = (0, 1, 1) (one valley, 0.24 eV lower) and at the zone-boundary point k = (0.5, 0.5, 0.5) (2 valleys, 0.29 eV lower). Here k is in the reciprocal axes of the conventional cell. Valleys with a barrier of under 15 meV between them count as one.", "The undoped values hang on the gap, and the coefficient above all on the assumption that electrons and holes have the same relaxation time. At 300 K the gap is too wide for the sums to give them.", "The values without an axis are for grains of all orientations side by side. It can conduct under 5% as well along c as it does at best, so the coefficient there is of little use, and a few carriers of the other sign can set it.", "The remaining notes are on the crystal's structure and ground state.", "At its size, the gap in r²SCAN+rVV10 is typically 20 to 40% too narrow, by our tests, and can be under half the real one."]}, "run_times": {"this_property": ["r²SCAN single point, 2 runs (9 atoms): 7 s (45 k-points) and 13 s (192 k-points) on 4 vCPUs (AMD EPYC).", "r²SCAN single point with band energies (9 atoms, 5×5×5 k-mesh, bands at 122 k-points): 11 s on 16 vCPUs (AMD EPYC).", "r²SCAN single point with band energies, 2 runs (9 atoms, 5×5×5 k-mesh): 13 s (bands at 30 k-points) and 18 s (bands at 61 k-points) on 4 vCPUs (AMD EPYC).", "r²SCAN+SOC single point with band energies, 3 runs (9 atoms, 84 k-points): from 17 s (bands at 42 k-points) to 60 s (bands at 214 k-points) on 16 vCPUs (Intel Xeon), summing to 2.0 min.", "BoltzTraP2, band interpolation and Boltzmann transport (9 atoms, 12 bands, 321 irreducible k-points): 5 s on 4 vCPUs (AMD EPYC).", "BoltzTraP2, band interpolation and search for valleys (9 atoms, 12 bands, 321 irreducible k-points): 3 s on 4 vCPUs (AMD EPYC).", "Together these used 38 vCPU-minutes."]}}